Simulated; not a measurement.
{"formula": "La6InSb", "space_group": "P4/mmm", "property": "electric field gradients and quadrupole couplings", "method": {"name": "r²SCAN", "program": "dft", "known_error": "In our tests on 74 crystals, none a known magnet or with a U, 83 quadrupole couplings lay typically 10% from the measured ones, but small ones can be far off, and in four salts with nearly degenerate d orbitals Fe's Mössbauer splittings were mostly 1.6 to 3 times too large."}, "notes": ["The gradients are for atoms at rest. Vzz is the tensor's principal value of largest size. A coupling is the size of eQVzz/h, for the isotope's tabulated quadrupole moment Q (Stone, IAEA, INDC(NDS)-0833, 2021). A site's number counts its element's sites in the structure's order.", "Spin–orbit coupling is left out, which can move the gradients at and beside In and Sb. In our tests it moved some heavy elements' by next to nothing, and Bi's in Bi₂Se₃ by over half.", "At La1, La2, La3 and In, a coarser mesh of k-points may change the gradient by up to a quarter, or by 0.04 × 10²¹ V/m² where it is small.", "The gradients are those of the magnetic state, whose order, uneven filling of the orbitals or slight distortion can give a site a gradient or an asymmetry that the structure's symmetry forbids. Where it makes a site's atoms differ, the largest is given. An NQR line leaves out the hyperfine field of that order, which would split it.", "The remaining notes are on the crystal's structure and ground state.", "r²SCAN can give a metal moments that are too large, or that the real one lacks, and can choose the wrong order."], "values": {"sites": {"La1": {"Vzz_1e21_V_per_m2": 14.9, "asymmetry": 0.0, "isotope": "139La", "quadrupole_coupling_size_MHz": 74.4, "highest_NQR_line_MHz": 15.9}, "La2": {"Vzz_1e21_V_per_m2": 9.45, "asymmetry": 0.0, "isotope": "139La", "quadrupole_coupling_size_MHz": 47.1, "highest_NQR_line_MHz": 10.1}, "La3": {"Vzz_1e21_V_per_m2": 12.4, "asymmetry": 0.01, "isotope": "139La", "quadrupole_coupling_size_MHz": 61.7, "highest_NQR_line_MHz": 13.2}, "In": {"Vzz_1e21_V_per_m2": -1.46, "asymmetry": 0.0, "isotope": "115In", "quadrupole_coupling_size_MHz": 27.2, "highest_NQR_line_MHz": 4.53}, "Sb": {"Vzz_1e21_V_per_m2": -1.53, "asymmetry": 0.0, "Vzz_axis": "along c", "isotope": "121Sb", "quadrupole_coupling_size_MHz": 20.1, "highest_NQR_line_MHz": 6.02}}}, "structure": {"cell": {"a": 5.05, "c": 10.073}, "sites": [["La", "1a", 0, 0, 0], ["La", "1b", 0, 0, 0.5], ["La", "4i", 0, 0.5, 0.2531], ["In", "1c", 0.5, 0.5, 0], ["Sb", "1d", 0.5, 0.5, 0.5]], "relaxed_in": "r²SCAN", "starting_structure": "a calculated one from the Alexandria database"}, "ground_state": {"method": "r²SCAN", "program": "dft", "energy_above_hull_meV_per_atom": 51, "magnetic_order": "ferromagnetic"}, "notes_on_the_results": {"notes": ["By Löwdin's projections, Sb's p orbital along the axis of Vzz holds 1.23 electrons, and the two across it 1.22 each on average. These counts move charge from anions to cations, so they compare only between sites with like neighbours, and to about 0.03 electron. In our tests an imbalance of under 0.2 electron followed the gradient poorly."]}, "run_times": {"this_property": ["r²SCAN single point with electric field gradients, 2 runs (8 atoms, spin-polarised): 41 s (810 k-points) and 75 s (1,536 k-points) on 16 vCPUs (AMD EPYC).", "r²SCAN single point (8 atoms, 392 k-points, spin-polarised): 1.9 min on 4 vCPUs (AMD EPYC).", "Together these used 39 vCPU-minutes."]}}